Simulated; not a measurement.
{"formula": "Ba2Sr2Mg3", "space_group": "R-3m", "property": "plasma frequency and Fermi velocity", "method": {"name": "r²SCAN", "program": "The DFT code and BoltzTraP2 26.3.1", "known_error": "In our tests on 28 metals, its plasma frequencies missed the measured ones by 13% in the median and were mostly too high, most of all in the magnets Fe and FeSn, at 1.7 and 2.6 times the measured."}, "notes": ["BoltzTraP2 interpolated the bands from 2018 irreducible k-points. The sums over the Fermi surface are at 300 K, without spin–orbit coupling, averaged over magnetic domains. The plasma frequency is Drude's, unscreened. All electrons are taken to have one mean free path λ, which isn't calculated. Correlations that make electrons heavier are left out.", "These are the figures of the magnetic order that is given, and can change much with that order."], "caution": "The crystal's structure or ground state is in some doubt; see the notes after the results.", "values": {"plasma_frequency_eV": 1.68, "rms_fermi_velocity_1e5_m_per_s": 2.48, "resistivity_times_mean_free_path_1e-16_ohm_m2": 47.0, "lowest_plasma_frequency_eV": 1.5, "highest_plasma_frequency_eV": 1.76, "resistivity_times_mean_free_path_along_best_axis_1e-16_ohm_m2": 43.1, "resistivity_times_mean_free_path_along_worst_axis_1e-16_ohm_m2": 57.4}, "structure": {"cell": {"a": 6.152, "c": 28.723}, "sites": [["Ba", "6c", 0, 0, 0.3817], ["Sr", "6c", 0, 0, 0.1271], ["Mg", "3a", 0, 0, 0], ["Mg", "6c", 0, 0, 0.2532]], "relaxed_in": "r²SCAN", "starting_structure": "a calculated one from the Alexandria database"}, "ground_state": {"method": "r²SCAN", "program": "dft", "energy_above_hull_meV_per_atom": null, "magnetic_order": "antiferromagnetic", "kind_of_order_is_decided_in_this_method": false}, "notes_on_the_results": {"notes": ["The plasma frequency is 1.76 eV in the ab plane and 1.50 along c, with a root mean square of 1.68. On their own k-mesh, these sums have 0.79 states per eV and atom at the Fermi level.", "The resistivity times λ is 43.1 × 10⁻¹⁶ Ω m² in the ab plane and 57.4 along c, with a harmonic mean of 47.0.", "The remaining notes are on the crystal's structure and ground state.", "The magnetic order is undecided, since the lowest states are too close to rank with confidence. The spin density's absolute value adds up to 1.55 μB per formula unit, and the moments within atomic spheres, without their signs, to 0.26. Before it's relaxed, this state lies 2.5 meV per atom below the one without spin, and 2.5 on a finer k-mesh. Another pattern of the spins is too close in energy to rank, so the pattern is in doubt, and with it the bands near the Fermi level. DFT often gives a metal weak moments that the real one lacks, so this one's may not be real.", "The lowest ferrimagnetic state lies 0.9 meV per atom above this one, with the full k-points and before either is relaxed.", "In its magnetic order, a distortion strains the crystal by up to 0.2%, which is averaged out in the structure that is given.", "The energy above the hull has no value, since the competing phases weren't searched for spins that no one atom holds, which could lower them too."]}, "run_times": {"this_property": ["r²SCAN single point with band energies (14 atoms, 196 k-points, bands at 42 k-points, spin-polarised): 7.9 min on 4 vCPUs (Intel Xeon).", "r²SCAN single point with band energies, 10 runs (14 atoms, 196 k-points, spin-polarised): from 97 s to 7.8 min (both of those: bands at 320 k-points) on 16 vCPUs (Intel Xeon), summing to 37 min.", "BoltzTraP2, band interpolation and Boltzmann transport, 5 runs (14 atoms, 22 bands): from 5 s (42 irreducible k-points) to 28 s (2,018 irreducible k-points) on 4 vCPUs, summing to 54 s.", "Together these used 10 vCPU-hours."]}}